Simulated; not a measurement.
{"formula": "Y2Au2In", "space_group": "P4/mbm", "property": "Mössbauer parameters", "of": {"nucleus": "197Au"}, "method": {"name": "r²SCAN", "program": "dft", "known_error": "Those of linear gold(I) were 11 to 38% too small, and those of square-planar gold(III) up to 1.9 mm/s off, most of all where the measured one is near zero."}, "notes": ["Spin–orbit coupling is left out, which can move the gradients at and beside Au and In. In our tests it moved some heavy elements' by next to nothing, and Bi's in Bi₂Se₃ by over half.", "The line was fitted to shifts from −1.47 to +2.45 mm/s, so one outside that range may be further off."], "structure": {"cell": {"a": 7.919, "c": 3.731}, "sites": [["Y", "4g", 0.1697, 0.6697, 0], ["Au", "4h", 0.3717, 0.8717, 0.5], ["In", "2b", 0, 0, 0.5]], "relaxed_in": "r²SCAN", "starting_structure": "a calculated one from the Materials Project"}, "values": {"sites": {"Au": {"isomer_shift_mm_per_s": null, "quadrupole_splitting_mm_per_s": 2.14, "Vzz_1e21_V_per_m2": 18.7, "asymmetry": 0.71, "Vzz_axis": "along c"}}}, "ground_state": {"method": "r²SCAN", "program": "dft", "energy_above_hull_meV_per_atom": 0, "magnetic_order": "none"}, "notes_on_the_results": {"notes": ["The parameters are for atoms at rest. Velocities are for the γ ray of 77.3 keV. The splitting has the sign of eQVzz, for the ground level's tabulated quadrupole moment Q of +547 mb (Stone, IAEA, INDC(NDS)-0833, 2021).", "At Au the isomer shift comes out as +6.29 mm/s.", "By Löwdin's projections in the DFT code, Au's d orbitals hold 9.57 electrons, and dxy + dx²−y² − (dxz + dyz)/2 − dz² is 0.00, with z along the axis of Vzz. These counts move charge from anions to cations, so they compare only between sites with like neighbours, and to about 0.03 electron. A positive imbalance makes Vzz more positive, but uneven p orbitals, which aren't counted, often outweigh it.", "The isomer shift is against a source in Pt, from the density at the nucleus by a straight line that is fitted to the measured shifts of 12 sites. It misses those by nearly a fifth of their range, so the shift isn't given as a value."]}, "run_times": {"this_property": ["r²SCAN single point with electric field gradients (10 atoms, 1,782 k-points): 56 s on 4 vCPUs (Intel Xeon).", "r²SCAN single point with electric field gradients on a coarser k-mesh as a check (10 atoms, 792 k-points): 37 s on 4 vCPUs (Intel Xeon).", "r²SCAN single point (10 atoms, 400 k-points): 21 s on 4 vCPUs (AMD EPYC).", "Together these used 7.6 vCPU-minutes."]}}